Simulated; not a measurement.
{"formula": "Rb2WF7", "space_group": "C2/c", "property": "refractive index and optical absorption", "method": {"name": "r²SCAN+U by independent particles, moved to HSE06's gap, without excitons, local fields, phonons or spin–orbit coupling", "program": "dft", "known_error": "We have no test on magnets, and in our tests on 54 other crystals with direct gaps over 1.2 eV, it missed the refractive index measured below the gap by 3% on average."}, "notes": ["In a magnet one shift for all transitions is crude, and those within an ion's own shell, which colour many such crystals, are missing. If p, d or f levels of W form a band edge, spin–orbit coupling mixes them, which can brighten a weak or forbidden transition, though not one that parity forbids, and can shrink the spread between polarisations.", "Spin–orbit coupling, which is left out, may change the gap and this spectrum.", "The onsets share the error of HSE06's gap. In our one test on a magnet of a 4d or 5d metal HSE06's gap was about 2 eV wider than the measured one, and in 44 magnetic insulators of 3d metals it missed by 0.7 eV on average.", "Coordinates of k are in the reciprocal axes of the conventional cell.", "The remaining notes are on the crystal's structure and ground state.", "The gap in r²SCAN+U may be too narrow, but a U on Mo or W can also open a gap in a crystal that is really a metal.", "The magnetic orders were compared without spin–orbit coupling, which is strong on W, and can change which is lowest.", "r²SCAN+U can choose the wrong magnetic order, or give one to a crystal that really has none.", "A U can give moments to a compound with one d electron that really has none, as it does the metal SrVO₃, and VO₂, whose ions really pair."], "caution": "Some of these results are doubtful; see the notes after them.", "structure": {"cell": {"a": 13.977, "b": 6.606, "c": 10.189, "beta": 133.74}, "sites": [["Rb", "8f", 0.1568, 0.1717, 0.2395], ["W", "4e", 0, 0.7037, 0.25], ["F", "4e", 0, 0.401, 0.25], ["F", "8f", 0.0809, 0.0513, 0.9091], ["F", "8f", 0.1002, 0.3003, 0.6821], ["F", "8f", 0.1556, 0.3823, 0.99]], "relaxed_in": "r²SCAN+U (U = 3 eV on W)", "starting_structure": "a calculated one from the Alexandria database"}, "values": {"refractive_index_at_long_wavelengths": 1.54, "electronic_permittivity": 2.37, "refractive_index_at_589_nm": 1.56, "refractive_index_at_589_nm_by_polarisation": {"at 13° from a": 1.55, "along b": 1.56, "at 31° from c": 1.57}, "birefringence_at_long_wavelengths": 0.026, "birefringence_at_589_nm": 0.027, "abbe_number": null, "onset_of_direct_absorption_at_1_per_μm_eV": 5.32, "onset_above_band_gap_eV": 3.16, "onset_of_direct_absorption_at_10_per_μm_eV": 6.34, "direct_absorption_at_589_nm_per_μm": 0, "efficiency_of_an_ideal_solar_cell_0.5_μm_thick_by_direct_absorption_percent": 0.9}, "ground_state": {"method": "r²SCAN+U", "program": "dft", "energy_above_hull_meV_per_atom": 18, "magnetic_order": "ferromagnetic", "kind_of_order_is_decided_in_this_method": false}, "notes_on_the_results": {"notes": ["The least direct gap is 2.17 eV, as in HSE06. That is also its band gap, to within 0.02 eV.", "The transition across r²SCAN+U's least direct gap, at the zone-boundary point k = (1, 0, −1), is forbidden or nearly so: its Kane energy 2|p|²/m is under 0.01 eV. No transition at that point up to 3.0 eV higher has a mean Kane energy of 1 eV.", "Direct absorption that is under 1 per μm, but can still matter in a thick piece, begins at the least direct gap of 2.17 eV.", "Some polarisation reaches 1 per μm at 2.21 eV, but from 2.25 to 5.28 eV none does, and only at 5.81 eV do they all. The first polarisation lies at 11° from c and the last at 19° from c, 8° apart. In between, the strongest absorption falls back to 0.00 per μm, at 2.43 eV.", "Up to 9 eV, the mean ε₂, smoothed by 0.1 eV, has peaks of 1.2 at 6.5 eV, 1.2 at 7.0 eV and 0.98 at 8.0 eV.", "The mean index rises by 0.0071 from 656 to 486 nm, for an Abbe number of 79.0, which doesn't count, since the crystal absorbs at or near those wavelengths.", "Sunlight (AM1.5G) offers 11.3 mA/cm² above the band gap of 2.16 eV, of which a film 500 nm thick on a mirror, with no reflection at its front, absorbs 0.6. With only the radiative loss of a perfect absorber with that gap, a film's efficiency would be 0.9%.", "A weaker band lies below the main absorption, and the onset at 1 per μm may be either's.", "The remaining notes are on the crystal's structure and ground state.", "The crystal lies 18 meV per atom above another structure of this formula, one built by analogy with a form of Rb₂TaF₇, in space group Pmmn.", "The magnetic order is undecided, since the lowest states are too close to rank with confidence.", "The gap depends on the order: in r²SCAN+U and on the same k-points, another state, with opposed spins and no net moment, has a gap that is 0.05 eV wider."]}, "run_times": {"this_property": ["HSE06 single point with band energies, 2 runs (20 atoms, 24 k-points, bands at 3 k-points, spin-polarised): 34 to 52 s each on 16 vCPUs (AMD EPYC).", "PBEsol+U single point, 2 runs (20 atoms, 12 k-points, spin-polarised): 15 s each on 4 vCPUs (Intel Xeon).", "PBEsol+U search for the lowest filling of the orbitals (20 atoms, 12 k-points, spin-polarised, light settings): 2.6 min on 4 vCPUs (Intel Xeon).", "r²SCAN+U single point with independent-particle optics (20 atoms, 108 k-points, 54-point k-mesh for the optics, 161 bands, k·p interpolation between the k-points, spin-polarised): 29 s on 16 vCPUs (AMD EPYC).", "r²SCAN+U single point with independent-particle optics (20 atoms, 108 k-points, 1 k-point for the optics, 41 empty bands, spin-polarised): 55 s on 16 vCPUs (Intel Xeon).", "Together these used 58 vCPU-minutes."]}}